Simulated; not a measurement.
{"series": "recombinative desorption, as the face changes (reaction: F* + H* → HF(g); crystal: 4H-SiC; cover of the other sites: H)", "what_changes": "the face", "about": "These values are gathered from the members' own records, and the series may have further members that aren't given here. A pair of members is compared in the methods that have both. The methods disagree on it if two put it in opposite orders, each by more than any stated margin, and it's otherwise too close to tell if one is within that margin. Signs are counted likewise. A percentage is null where the mean size is within the margin. Agreement between methods doesn't show that they're right.", "quantities": [{"quantity": "the reaction energy, in eV", "methods_and_checks": ["Plane-wave PAW DFT on slabs in the DFT code, with no zero-point terms. A learned potential proposed the structures, r²SCAN+rVV10 converged them, and any other method is a single point on those. This sort of step missed our check against measurements. Against 6 measured barriers to the desorption of H₂ from Si, Ge and diamond, and of HCl and HBr from Ge, with zero-point terms added and the lowest of our mechanisms for each, r²SCAN+rVV10 was off by 0.33 eV on average (15% of their mean size), and too high in 4. On the same structures the error was 0.34 eV (15%) in HSE06-D3(BJ), 0.43 eV (19%) in rev-vdW-DF2, 0.49 eV (21%) in RPBE. Of 8 differences over 0.3 eV between those cases, r²SCAN+rVV10 had the right sign in 8, and was off by 0.63 eV (39%) on average. Most of the references rest on desorption peaks with an assumed prefactor, and are uncertain by about 15%. The largest misses, on diamond, are each for one mechanism. RPBE has no dispersion term, so can put a state that dispersion binds, as it does a large adsorbed molecule, far too high. The methods' agreement is therefore also counted without it."], "members": [{"member": "(000-1) with bilayer steps, at two neighbouring atoms of a step's edge (Si–F and Si–H)", "note": "Its own record lists a doubt. The program warned of one of its states in RPBE.", "r²SCAN+rVV10": 4.63, "HSE06-D3(BJ)": 4.62, "rev-vdW-DF2": 4.47, "RPBE": 4.0, "ωB97M-V": 5.06}, {"member": "(0001) with bilayer steps, at two neighbouring atoms of a step's edge (C–F and C–H)", "note": "Its own record lists a doubt.", "r²SCAN+rVV10": 2.57, "HSE06-D3(BJ)": 2.66, "rev-vdW-DF2": 2.73, "RPBE": 2.24}], "agreement": {"margin": 0.03, "all methods but RPBE": {"on_each_member's_sign": {"agree": 2, "disagree": 0}, "on_each_pair's_order": {"agree": 1, "disagree": 0}}, "all methods": {"on_each_member's_sign": {"agree": 2, "disagree": 0}, "on_each_pair's_order": {"agree": 1, "disagree": 0}}, "HSE06-D3(BJ) against r²SCAN+rVV10": {"on_each_member's_sign": {"agree": 2, "disagree": 0}, "on_each_pair's_order": {"agree": 1, "disagree": 0}, "mean_difference": 0.04, "mean_absolute_difference_as_percent_of_the_mean_size": 1.4, "mean_absolute_difference_in_changes_between_members_as_percent_of_their_mean_size": 4.9}, "rev-vdW-DF2 against r²SCAN+rVV10": {"on_each_member's_sign": {"agree": 2, "disagree": 0}, "on_each_pair's_order": {"agree": 1, "disagree": 0}, "mean_difference": 0.0, "mean_absolute_difference_as_percent_of_the_mean_size": 4.4, "mean_absolute_difference_in_changes_between_members_as_percent_of_their_mean_size": 15.5}, "RPBE against r²SCAN+rVV10": {"on_each_member's_sign": {"agree": 2, "disagree": 0}, "on_each_pair's_order": {"agree": 1, "disagree": 0}, "mean_difference": -0.48, "mean_absolute_difference_as_percent_of_the_mean_size": 13.3, "mean_absolute_difference_in_changes_between_members_as_percent_of_their_mean_size": 14.6}}}]}